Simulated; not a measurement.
{"formula": "RbCaYBr6", "space_group": "P-31c", "property": "electric field gradients and quadrupole couplings", "method": {"name": "r²SCAN+rVV10", "program": "dft", "known_error": "In our tests on 74 crystals, 83 quadrupole couplings of various elements lay typically 10% from the measured ones, and within 25% four times in five, though small ones can be far off."}, "notes": ["The gradients are for atoms at rest. Vzz is the tensor's principal value of largest size. A coupling is the size of eQVzz/h, for the isotope's tabulated quadrupole moment Q (Stone, IAEA, INDC(NDS)-0833, 2021).", "The remaining notes are on the crystal's structure and ground state.", "The gap of a halide in r²SCAN+rVV10 is typically 25 to 35% too narrow, by our tests."], "caution": "Some of these results are doubtful; see the notes after them.", "structure": {"cell": {"a": 7.393, "c": 14.17}, "sites": [["Rb", "2b", 0, 0, 0], ["Ca", "2c", "1/3", "2/3", 0.25], ["Y", "2d", "2/3", "1/3", 0.25], ["Br", "12i", 0.0087, 0.3803, 0.6347]], "relaxed_in": "r²SCAN+rVV10", "starting_structure": "a calculated one from the Alexandria database"}, "values": {"sites": {"Rb": {"Vzz_1e21_V_per_m2": -0.114, "asymmetry": 0.0, "isotope": "87Rb", "quadrupole_coupling_size_MHz": 0.367, "highest_NQR_line_MHz": 0.183}, "Ca": {"Vzz_1e21_V_per_m2": 0.077, "asymmetry": 0.0, "isotope": "43Ca", "quadrupole_coupling_size_MHz": 0.076, "highest_NQR_line_MHz": 0.016}, "Y": {"Vzz_1e21_V_per_m2": -0.61, "asymmetry": 0.0}, "Br": {"Vzz_1e21_V_per_m2": -7.18, "asymmetry": 0.89, "Vzz_axis": "at 87° to its shortest bond (to Y)", "isotope": "79Br", "quadrupole_coupling_size_MHz": 53.6, "highest_NQR_line_MHz": 30.1}}}, "ground_state": {"method": "r²SCAN+rVV10", "program": "dft", "energy_above_hull_meV_per_atom": 14, "magnetic_order": "none"}, "notes_on_the_results": {"notes": ["By Löwdin's projections, Br's p orbital along the axis of Vzz holds 1.89 electrons, and the two across it 1.81 each on average. These counts move charge from anions to cations, so they compare only between sites with like neighbours, and to about 0.03 electron. In our tests an imbalance of under 0.2 electron followed the gradient poorly.", "Where the asymmetry is near 1, Vzz's sign and axis say little."]}, "run_times": {"this_property": ["r²SCAN+rVV10 single point with electric field gradients (18 atoms, 75 k-points): 16 s on 16 vCPUs (Intel Xeon).", "r²SCAN+rVV10 single point (18 atoms, 75 k-points): 17 s on 16 vCPUs (Intel Xeon).", "Together these used 8.8 vCPU-minutes."]}}